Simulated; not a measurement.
{"formula": "Ti2V3Ru", "space_group": "P6_3/mmc", "property": "optical response and colour of a metal", "method": {"name": "r²SCAN", "program": "dft", "known_error": "In our tests on 21 metals, its reflectance near 633 nm missed the measured one by 4 percentage points in the median, but by 19 to 28 in copper, TiN and AuAl₂, and in an earlier test by 38 in VN."}, "notes": ["The spectrum is that of independent particles, without local fields or spin–orbit coupling. The free electrons' damping isn't calculated, but taken as 0.1 eV. The transitions between bands are smeared by 0.1 eV, and their lifetimes, which would smooth peaks and dips, are left out.", "A reflectance is a flat surface's at normal incidence, and the colour is that of its mirror reflection in daylight. They and ε are means over polarisations. The film is free-standing and has that mean ε, and the sunlight is AM1.5G. The sphere is far smaller than the wavelength, and a value for a range is a mean over photon energy. The dip is the lowest clear local minimum from 390 to 750 nm, and its place is only rough.", "The lowest plasmon is taken as the first energy at which ε₁ rises through zero with an ε₂ under 2, or under 5 if that zero is sharp. The strongest peak of energy loss can lie far higher. Over 8 eV ε₁ often grazes zero, so the plasmon can be many eV wide, and another zero could have counted. Its energy hasn't been tested against measurement."], "structure": {"cell": {"a": 5.082, "c": 7.918}, "sites": [["Ti", "4f", "1/3", "2/3", 0.0609], ["V", "6h", 0.8285, 0.657, 0.25], ["Ru", "2a", 0, 0, 0]], "relaxed_in": "r²SCAN", "starting_structure": "a guess, made by putting other elements into another crystal's structure, and relaxing or resizing it with learned potentials"}, "values": {"unscreened_plasma_energy_of_free_electrons_eV": 2.78, "least_unscreened_plasma_energy_over_polarisations_eV": 2.16, "polarisation_of_plasmon_and_onset": "across c", "lowest_plasmon_eV": 10.98, "interband_onset_eV": null, "reflectance_percent": {"450 nm": 55, "550 nm": 57, "633 nm": 61, "650 nm": 63}, "permittivity_at_633_nm": {"ε1": -4.7, "ε2": 26}, "dip_in_reflectance": {"wavelength_nm": 490, "reflectance_percent": 54}, "interband_ε2": {"0.5 eV": 65, "0.75 eV": 55, "1 eV": 60, "1.25 eV": 66, "1.5 eV": 51, "2 eV": 25, "3 eV": 21, "5 eV": 8.7}, "plasmonic_quality_−ε1/ε2_at_633_nm": 0.18, "colour_CIELAB": {"L*": 80, "a*": 3, "b*": 2, "C*": 3}, "sunlight_absorbed_by_an_opaque_piece_percent": 37, "daylight_through_a_10_nm_film_percent": 18, "width_of_hyperbolic_range_eV": 0.0, "absorption_of_a_small_sphere_in_water_um2_per_um3": {"400 to 700 nm": 11, "700 to 1350 nm": 2.7}, "mean_interband_ε2_from_800_to_2500_nm": 60}, "ground_state": {"method": "r²SCAN", "program": "dft", "energy_above_hull_meV_per_atom": 32, "magnetic_order": "none"}, "notes_on_the_results": {"notes": ["The free electrons' plasma energy is 2.78 eV (3.0 across c and 2.2 along c). The plasmon is given for light polarised across c, where the crystal conducts best. That polarisation's ε₁ first rises through zero at 0.32 eV, but with an ε₂ of 105 that is too damped to count as a plasmon. The lowest zero that is sharp, or has little loss, is the plasmon at 10.98 eV.", "Up to 8 eV, the mean ε₂ of the transitions between bands has a local peak of 66 at 1.2 eV. For light polarised across c, the ε₂ of the transitions between bands is already over 1 at 0.3 eV, the lowest energy that is looked at, so no onset is given. A clear window, in which it stays under 1 just above the plasmon, is looked for only where the plasmon lies under 5 eV.", "The absorption of a small sphere of it in water has no strong, clear peak between 0.5 and 5 eV, but rises to 43 μm² per μm³ by 5 eV. The sphere's plasmon needs ε₁ near −3.5 and a small ε₂.", "From 2.32 eV to 3.58 eV, ε₁ is negative for one polarisation and positive for another, and that is the widest of several such stretches. But to count as hyperbolic it has to be larger in size than ε₂ in both, and no such range is 0.05 eV wide. Within that stretch it comes nearest at 2.71 eV, where ε is 4.4 + 21i across c and −6.1 + 28i along c."]}, "run_times": {"this_property": ["r²SCAN single point with independent-particle optics (12 atoms, 486 k-points, 195 bands, k·p interpolation between the k-points): 1.8 min on 4 vCPUs (AMD EPYC)."]}}